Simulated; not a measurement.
{"formula": "CsKPtF6", "space_group": "P-31c", "property": "refractive index and optical absorption", "method": {"name": "r²SCAN by independent particles, moved to HSE06's gap, without excitons, local fields, phonons or spin–orbit coupling", "program": "dft", "known_error": "In our tests on 54 crystals with direct gaps over 1.2 eV, it missed the refractive index measured below the gap by 3% on average, while Abbe numbers were about a quarter too high, and absorption near the edge was often only half the measured."}, "notes": ["If p, d or f levels of Pt form a band edge, spin–orbit coupling mixes them, which can brighten a weak or forbidden transition, though not one that parity forbids.", "If this gap lies between the filled and the empty d levels of Pt, excitations within that shell can absorb light far below it.", "The onsets share the error of HSE06's gap. We have no test on such crystals, and in our tests on nine compounds of Pd, Pt or Ir without moments, none an oxide, fluoride or chloride, HSE06 missed the measured gap by 0.3 eV on average, either way.", "The remaining notes are on the crystal's structure and ground state.", "In our tests on compounds of Rh, Ir, Pd, Pt or Au with oxygen or a halogen, the gap in r²SCAN was typically 30 to 50% narrower than HSE06's, which may itself be too wide.", "With spin–orbit coupling a gap in r²SCAN is usually too narrow, so it needn't be nearer the real one than the gap without."], "caution": "Some of these results are doubtful; see the notes after them.", "structure": {"cell": {"a": 6.345, "c": 11.461}, "sites": [["Cs", "2b", 0, 0, 0], ["K", "2c", "1/3", "2/3", 0.25], ["Pt", "2d", "2/3", "1/3", 0.25], ["F", "12i", 0.0798, 0.4154, 0.6533]], "relaxed_in": "r²SCAN", "starting_structure": "a calculated one from the Alexandria database"}, "values": {"refractive_index_at_long_wavelengths": 1.46, "electronic_permittivity": 2.15, "refractive_index_at_589_nm": 1.48, "refractive_index_at_589_nm_by_polarisation": {"across c": 1.48, "along c": 1.47}, "birefringence_at_long_wavelengths": 0.008, "birefringence_at_589_nm": 0.008, "abbe_number": 55, "onset_of_direct_absorption_at_1_per_μm_eV": 5.17, "onset_above_band_gap_eV": 0.03, "onset_of_direct_absorption_at_10_per_μm_eV": 7.67, "direct_absorption_at_589_nm_per_μm": 0, "efficiency_of_an_ideal_solar_cell_0.5_μm_thick_by_direct_absorption_percent": 0.0}, "ground_state": {"method": "r²SCAN", "program": "dft", "energy_above_hull_meV_per_atom": 48, "magnetic_order": "none"}, "notes_on_the_results": {"notes": ["Every transition is moved up by 1.70 eV, which makes the least direct gap 5.15 eV, as in HSE06. That is also its band gap.", "The transition across r²SCAN's least direct gap, at Γ, is forbidden or nearly so: its Kane energy 2|p|²/m is under 0.01 eV. The first transition at that point whose mean Kane energy is 1 eV or more lies 2.54 eV higher.", "The polarisations' onsets lie close together: their spread, from where one reaches 1 per μm to where all do, is 0.03 eV.", "Up to 12 eV, the mean ε₂, smoothed by 0.1 eV, has peaks of 4.1 at 7.9 eV and 9.9 at 8.9 eV.", "Spin–orbit coupling, which is left out, narrows the least direct gap by 0.32 eV, and may move the onsets by as much."]}, "run_times": {"this_property": ["HSE06 single point with band energies (18 atoms, 18 k-points, bands at 6 k-points): 38 s on 16 vCPUs (Intel Xeon).", "r²SCAN single point with independent-particle optics (18 atoms, 48 k-points, 163 bands, k·p interpolation between the k-points): 71 s on 4 vCPUs (Intel Xeon).", "r²SCAN single point with independent-particle optics (18 atoms, 48 k-points, 1 k-point for the optics, 45 empty bands): 26 s on 4 vCPUs (Intel Xeon).", "Together these used 17 vCPU-minutes."]}}